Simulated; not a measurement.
{"formula": "Rb2TiSeS2", "space_group": "P-1", "property": "band gap", "method": {"name": "HSE06, without phonons or spin–orbit coupling, but for the values that name the coupling", "program": "dft", "known_error": "In our tests on 150 semiconductors to which it gave 1 to 4 eV, HSE06 missed the measured gap by 0.3 eV on average, and was up to about 1 eV too narrow in ionic ones."}, "notes": ["HSE06's band edges were sought on its k-mesh, at points where the ground state's bands lie at or near their edges, and where its own levels pointed to a narrower gap. So a place that symmetry doesn't fix is usually taken from those bands, and is only rough.", "Coordinates of k are in the reciprocal axes of the conventional cell."], "values": {"band_gap_eV": 2.35, "gap_type": "indirect, but nearly direct", "valence_top_at": "near k = (0.29, 0.49, −0.28)", "conduction_bottom_at": "Γ", "least_direct_gap_eV": 2.38, "least_direct_gap_at": "near k = (0.04, 0.3, 0.3)", "band_gap_with_spin_orbit_eV": 2.34}, "structure": {"cell": {"a": 6.978, "b": 7.488, "c": 8.605, "alpha": 73.34, "beta": 70.49, "gamma": 67.36}, "sites": [["Rb", "2i", 0.0885, 0.1829, 0.1467], ["Rb", "2i", 0.3615, 0.5433, 0.301], ["Ti", "2i", 0.371, 0.0527, 0.6796], ["Se", "2i", 0.1545, 0.3704, 0.7265], ["S", "2i", 0.2918, 0.9404, 0.489], ["S", "2i", 0.3841, 0.8326, 0.9111]], "relaxed_in": "r²SCAN+rVV10", "starting_structure": "a calculated one from the Open Quantum Materials Database"}, "ground_state": {"method": "r²SCAN+rVV10", "program": "dft", "energy_above_hull_meV_per_atom": 41, "band_gap_eV": 1.59, "magnetic_order": "none"}, "notes_on_the_results": {"notes": ["The gap with spin–orbit coupling is HSE06's, less the 0.01 eV that the coupling takes from the gap in r²SCAN on this structure.", "The remaining notes are on the crystal's structure and ground state.", "The crystal lies 41 meV per atom above another structure of this formula, one built by analogy with a form of Rb₂TiTeS₂, in space group Cmcm."]}, "run_times": {"this_property": ["HSE06 single point with band energies (12 atoms, 36 k-points, bands at 9 k-points): 24 s on 32 vCPUs (Intel Xeon).", "r²SCAN single point (12 atoms, 36 k-points): 10 s on 4 vCPUs (Intel Xeon).", "r²SCAN single point (12 atoms, 120 k-points): 12 s on 16 vCPUs (Intel Xeon).", "r²SCAN single point with band energies, 2 runs (12 atoms, 36 k-points): 12 s (bands at 125 k-points) and 12 s (bands at 52 k-points) on 16 vCPUs (Intel Xeon).", "r²SCAN+SOC single point with band energies (12 atoms, 36 k-points, with a search for the band edges over many further k-points): 21 s on 16 vCPUs (Intel Xeon).", "Together these used 29 vCPU-minutes.", "Of these, the runs added for a study of the band edges with spin–orbit coupling (methods run: r²SCAN, r²SCAN+SOC) used 16 vCPU-minutes.", "A calculation may also rest on runs that weren't added for it."]}}